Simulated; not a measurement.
{"formula": "PdPt2Cu", "space_group": "P4/mmm", "property": "orbital make-up of the electronic states", "method": {"name": "r²SCAN, with Löwdin's projections of the states", "program": "our DFT code", "known_error": "In our tests on 61 crystals, our DFT code and VASP agreed within 0.05 eV on a centre and 1 point on a share nine times in ten, but another choice of orbitals often changes a share by 10 to 60% of itself, and typically moves a centre by 0.1 eV, or by 0.3 for an early metal's d and 0.7 for a metal's p."}, "notes": ["Our DFT code projects the states on free atoms' orbitals, made orthogonal by Löwdin's method, and our own script averages over energy, so counts and shares are approximate.", "A shell's centre is the mean energy of the middle 80% of its filled states, over all its element's atoms, and its marks are the means around their 10% and 90% points. Its count includes its share of the bonds, so a formally empty shell has one too.", "Energies are from the Fermi level, and states are counted down to −12 eV. A shell may have gaps between its marks, so its centre is a mean and needn't be a level. Weight in a distant band can pull a mark far out, and the centre too.", "Densities of states are of both spins, and are converged to about 5%, except beside narrow peaks and in dips. Those at the Fermi level are averaged over about 0.1 eV, so beside a steep edge they take in its tail.", "The rest of the states lies in shells that aren't named, such as most elements' outer s, or in no orbital, as between the atoms. Most metals' empty p shells aren't projected on, so their neighbours' counts and shares take in part of that weight.", "These states are calculated without spin–orbit coupling, which would split Pt 5d."], "caution": "The crystal's structure or ground state is in some doubt; see the notes after the results.", "structure": {"cell": {"a": 2.742, "c": 7.598}, "sites": [["Pd", "1a", 0, 0, 0], ["Pt", "2h", 0.5, 0.5, 0.2642], ["Cu", "1b", 0, 0, 0.5]], "relaxed_in": "r²SCAN", "starting_structure": "a calculated one, made by putting other elements into a structure from the Materials Project or the Crystallography Open Database and relaxing it with the learned potential PET-OMat"}, "values": {"filled_shells": {"Pd 4d": {"electrons_per_atom": 9.2, "centre_eV": -2.74, "lower_mark_eV": -5.2, "upper_mark_eV": -0.5}, "Pt 5d": {"electrons_per_atom": 9.0, "centre_eV": -3.07, "lower_mark_eV": -5.5, "upper_mark_eV": -0.5}, "Cu 3d": {"electrons_per_atom": 9.7, "centre_eV": -2.43, "lower_mark_eV": -4.3, "upper_mark_eV": -0.9}}, "states_at_the_fermi_level_per_eV_per_atom": 1.39, "mean_states_per_eV_per_atom_in_ranges_from_the_fermi_level": {"−1.5 to 0 eV": 1.6, "−0.3 to 0 eV": 1.74, "0 to 0.3 eV": 0.88, "0 to 1.5 eV": 0.42}, "shares_at_the_fermi_level_percent": {"Pt 5d": 54, "Pd 4d": 29, "Cu 3d": 10, "the rest": 7}, "states_at_the_fermi_level_per_eV_per_atom_of_its_element": {"Pd 4d": 1.64, "Pt 5d": 1.49, "Cu 3d": 0.58}}, "ground_state": {"method": "r²SCAN", "program": "our DFT code", "energy_above_hull_meV_per_atom": 28, "magnetic_order": "ferromagnetic", "kind_of_order_is_decided_in_this_method": false}, "notes_on_the_results": {"notes": ["Within 1.5 eV of the Fermi level the density of states, per eV and atom and averaged over about 0.1 eV, is highest (1.82) at −1.15 eV. Within 1.5 eV of the Fermi level it is lowest (0.24) at the upper end of that range.", "The remaining notes are on the crystal's structure and ground state.", "Another structure of this formula, one built by analogy with a form of LiPdPt₂, in space group Imma, lies 28 meV per atom below the crystal.", "The magnetic order is undecided, since the lowest states are too close to rank with confidence. DFT often gives a metal weak moments that the real one lacks, so this one's may not be real.", "The moments vanish in a run with spin–orbit coupling, so the magnetic order that is given may exist only without it."]}, "run_times": {"this_property": ["Our DFT code, r²SCAN single point with density of states (4 atoms, 845 k-points, 5,184-point k-mesh for the density of states, spin-polarised): 57 s on 4 vCPUs (AMD EPYC).", "Our DFT code, r²SCAN single point with density of states (4 atoms, 2,527 k-points, 5,184-point k-mesh for the density of states, spin-polarised): 26 s on 16 vCPUs (AMD EPYC).", "Together these used 11 vCPU-minutes."]}}